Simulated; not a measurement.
{"formula": "SrSiO3", "space_group": "P-1", "property": "point defect", "of": {"defect": "Cl on O's site", "site": ["O", "2i", 0.1335, 0.6034, 0.0554]}, "method": {"name": "DD-RSH-CAM supercell at one k-point, with the atoms held where r²SCAN left them after a search in PBEsol, and corrected for its size", "program": "VASP 6.6.1, with our DFT code for the band gap and the permittivities, and pydefect 0.10.1 for the correction", "known_error": "Seventeen donors' levels were 0.19 eV from measured ones on average, but the six deeper than 0.1 eV were 0.4 off and the worst 1.7."}, "notes": ["Only the nearest neighbours are listed, so longer bonds may be left out.", "In our tests on nine oxides of Zn, Cd or main-group metals, DD-RSH-CAM's gap was always wider than the measured one, by 0.7 eV on average. So this gap may be too wide, and levels may lie nearer one edge or both than is given.", "The remaining notes are on the crystal's structure and ground state.", "A real form can lie above another if it is made at high pressure or temperature. DFT can also misrank two forms, as r²SCAN puts rutile above anatase, and hcp Co above bcc.", "The gap in r²SCAN is typically 20 to 30% too narrow, by our tests."], "caution": "Some of these results are doubtful; see the notes after them.", "structure": {"cell": {"a": 6.944, "b": 6.957, "c": 9.705, "alpha": 69.54, "beta": 83.24, "gamma": 75.49}, "sites": [["Sr", "2i", 0.0789, 0.4124, 0.3373], ["Sr", "2i", 0.2402, 0.251, 0.9976], ["Sr", "2i", 0.4127, 0.7704, 0.349], ["Si", "2i", 0.0445, 0.0179, 0.7044], ["Si", "2i", 0.2691, 0.7698, 0.9786], ["Si", "2i", 0.3849, 0.6636, 0.7071], ["O", "2i", 0.0318, 0.7413, 0.3943], ["O", "2i", 0.1335, 0.6034, 0.0554], ["O", "2i", 0.1363, 0.1009, 0.2611], ["O", "2i", 0.1373, 0.9937, 0.862], ["O", "2i", 0.2342, 0.8939, 0.622], ["O", "2i", 0.2731, 0.4756, 0.7377], ["O", "2i", 0.3822, 0.8371, 0.0824], ["O", "2i", 0.4254, 0.3718, 0.4004], ["O", "2i", 0.4403, 0.6866, 0.8612]], "relaxed_in": "r²SCAN", "starting_structure": "a calculated one from the Materials Project"}, "values": {"host_band_gap_eV": 8.56, "stable_charges": [1, -1], "transition_levels": [{"charges": "+1/-1", "above_valence_band_eV": 6.75, "below_conduction_band_eV": 1.81}]}, "ground_state": {"method": "r²SCAN", "program": "our DFT code", "energy_above_hull_meV_per_atom": 16, "magnetic_order": "none"}, "notes_on_the_results": {"notes": ["Charges from +1 to −1 were calculated, in a supercell of 90 atoms whose images lie 11.0 Å apart. There, at one mean-value k-point, away from Γ, VASP relaxed 13 defect structures with PBEsol, and then, with r²SCAN, the best at each charge that the defect held. A relaxation stops, often at its first step in the second functional, once it is predicted to gain under 4 meV more in the first or 8 meV in the second, and that gain is counted. One that runs out of steps may have up to 50 meV left. The size correction (after Kumagai and Oba) uses a static permittivity of 7.7 to 8.3 by axis. Of three sites it is on the one that is lowest at a charge of +1, by 0.54 and 1.32 eV in PBEsol. Its other charges were started only there, and on another site its levels may differ. Of the nine sites that O has, only three were calculated.", "VASP then ran DD-RSH-CAM on three of the defect's structures and on the perfect cell, with the atoms held. Those are the states that were stable in r²SCAN or might become so, and the hybrid hasn't tested any other charge. The valence-band top is the perfect cell's highest level, moved by r²SCAN's step from its k-point to the true top, and the gap of 8.6 eV is DD-RSH-CAM's by our DFT code. DD-RSH-CAM's share of exact exchange falls from 100% at short range to 37% at long range, which is the inverse of the crystal's electronic permittivity, and is half way between at 0.3 Å.", "As the Fermi level rises through the gap, the defect's charge goes from +1 to −1. (+1/−1) lies 6.75 eV above the valence-band top and 1.81 eV below the conduction-band bottom. It takes more than one electron at once (negative U), and there the charge 0 lies 0.44 eV higher.", "Counting from the valence-band top, the study from r²SCAN's energies, in HSE06's gap of 6.2 eV, has (+1/−1) at 4.91 eV. That puts (+1/−1) 1.28 eV below HSE06's conduction-band bottom.", "At a charge of +1, it has 1 Si at 2.08 Å and 3 Sr at 2.87 to 2.91 Å, where O had 1 Si at 1.60 Å and 3 Sr at 2.58 to 2.62 Å. At a charge of −1, it has 3 Si at 2.71 to 3.73 Å, 4 Sr at 2.76 to 3.79 Å and 6 O at 2.81 to 3.21 Å, where O had 2 Si at 1.60 to 3.56 Å, 3 Sr at 2.58 to 2.62 Å and 6 O at 2.71 to 3.31 Å, and lies 0.3 Å off the site, and one O atom has moved 1.7 Å away from the defect's site.", "At a charge of −1, DD-RSH-CAM leaves a force of 0.9 eV/Å, net of any in the perfect cell, on an atom, so that state might gain up to some tenths of an eV by relaxing.", "The remaining notes are on the crystal's structure and ground state.", "The crystal lies 16 meV per atom above another structure of this formula, a measured one (COD 2006166) in space group C2/c."]}, "run_times": {"this_property": ["Our DFT code, r²SCAN DFPT permittivity and Born charges with their ground state (30 atoms, 24 k-points, further k-points of its own for the field's response): 28 s on 16 vCPUs (AMD EPYC).", "Our DFT code, RPA@r²SCAN dielectric matrix at one q-point with its ground state (30 atoms, 2 k-points, 1,773 empty bands, 150 eV screening cutoff): 1.7 min on 16 vCPUs (AMD EPYC).", "Our DFT code, DD-RSH-CAM single point (30 atoms, 18 k-points): 2.1 min on 16 vCPUs (AMD EPYC).", "Our DFT code, DD-RSH-CAM's screened stand-in single point with band energies (30 atoms, 18 k-points, bands at 3 k-points): 4.1 min on 16 vCPUs (AMD EPYC).", "Our DFT code, r²SCAN single point (30 atoms, 24 k-points): 8 s on 16 vCPUs (AMD EPYC).", "Our DFT code, HSE06 single point with band energies (30 atoms, 18 k-points, bands at 3 k-points): 2.3 min on 16 vCPUs (AMD EPYC).", "Our DFT code, r²SCAN single point with band energies (30 atoms, 60 k-points, bands at 4 k-points): 12 s on 16 vCPUs (AMD EPYC).", "Our DFT code, r²SCAN DFPT Γ-point phonons, permittivity and Born charges with their ground state (30 atoms, 24 k-points, further k-points of its own for the field's response): 94 s on 16 vCPUs (AMD EPYC).", "pydefect, finite-size charge corrections, 14 runs: 2 to 3 s each on 4 vCPUs (AMD EPYC), summing to 33 s.", "Its runs, timed or not, include those on the perfect crystal, and the semilocal search for the defect's structures."]}}